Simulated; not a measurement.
{"fragment": "TiNBr3", "formula": "TiNBr3", "face": "TiN(100)", "about": "Part of a network of reactions for the thermal atomic layer deposition of TiN on itself. The slab was cut from the crystal at rev-vdW-DF2's lattice (a = 4.230 Å), and is 6.4 Å thick, with its lowest 50% of atoms held and N and Ti outermost. In rev-vdW-DF2 it had the lowest surface energy of 6 endings with the film's own formula, of 6 low-index faces that aren't polar, each in its smallest cell. In rev-vdW-DF2's tests of this slab with Cl, CO and an adatom, a finer k-mesh than the energies' moved an energy of adsorption by up to 0.03 eV (1.4%), a wider cell (where the site was the same) by 0.010 eV (0.5%), and more held layers by 0.12 eV (6.2%), where the percentages are of those energies' mean size. Its low work function can bring the program's warning of density in the vacuum, but 7.5 Å more vacuum moved the energies of NH₃, NH₂ and Br by under 0.001 eV (0.1% of their binding). Vibrations are taken on a rigid slab, so by the reduced mass the stretch of a bond to one of its N, other than H's, can be a quarter or more too low.", "method": "Plane-wave PAW DFT. rev-vdW-DF2 made the structures and vibrations, from starts that learned potentials proposed, and r²SCAN+rVV10, optB88-vdW and RPBE are single points on those structures. optB88-vdW is close kin to rev-vdW-DF2, so their agreement shows little, and RPBE has no dispersion, so it binds large fragments too weakly. A star marks what is adsorbed. Each fragment is alone in its cell on a clean face, where a film that grows is crowded and rough. Energies are electronic, with no zero-point energy unless they say so. The slab is Ti48N48, with its lowest 48 atoms held, in a cell of 1.07 nm² by 25 Å, with a dipole correction. Its k-mesh is 2×2 shifted for structures and 3×3 for energies, which are extrapolated from a Gaussian smearing of 0.2 eV. Each energy had a search for lower electronic states. rev-vdW-DF2's also tested for a magnet, and the other methods have spin only where it found one. Free molecules and solids were relaxed in rev-vdW-DF2 too, in cells and meshes of their own, and each method has one cutoff for them and the slab. Atoms count as bonded within 1.22 times the sum of their covalent radii plus 0.1 Å, and hollows of different stacking aren't told apart. Wavenumbers are with the slab held still, so by the reduced mass the stretch of a bond to one of its atoms is too low, by up to about half where that atom is much the lighter.", "search": "The learned potential PET-MAD relaxed 112 starts, which were made by docking it at random sites. It then tried 96 changes to the lowest. Another learned potential relaxed 144 more starts. DFT relaxed 2 of the proposed structures.", "known_errors": ["Against 9 binding energies of H, O and small molecules on Ru, Rh and Ir, derived from measurements, the mean absolute error was 0.33 eV (29% of the mean size) in rev-vdW-DF2, 0.49 (43%) in r²SCAN+rVV10, 0.33 (29%) in optB88-vdW and 0.29 (25%) in RPBE. In rev-vdW-DF2, all of them were too strong. RPBE's error is mostly that of NH₃ and two alkanes, which it binds too weakly or not at all. In rev-vdW-DF2, 7 differences between them of over 0.2 eV (0.61 on average) were 25% off, and 100% had the right sign. So rev-vdW-DF2 missed our pass mark (0.2 eV and 25%, with differences under 50% off and 85% right in sign). Trends between faces are barely tested. No measured case had a halogen, a precursor or a large ligand, or was on Mo or a compound.", "In all 26 whole reactions that were checked against tabulated enthalpies (of metal halides, carbonyls and RuO₄), all four methods put the way from the gaseous precursor to the film too far uphill, by a mean 1.6 to 1.9 eV a molecule (47% to 57% of the mean size). Their spread doesn't show this error, and how it's shared among the steps is unknown.", "A random 75 early fragments were searched again, about three times as hard and from another seed. In rev-vdW-DF2 that found a state over 0.1 eV lower (3% of a mean formation energy) in 6 of them, by at most 0.8 eV. The larger ones among them had had about 50 to 65 starts on PET-MAD, where later ones have 112."], "first_starts_that_became_something_else_on_PET-MAD": {"TiNBr2* + Br*": 2}, "formation_energy_eV": {"reaction": "Ti(solid) + 3 HBr(g) + NH3(g) → TiNBr3* + 3 H2(g)", "rev-vdW-DF2": -6.7, "r²SCAN+rVV10": -7.49, "optB88-vdW": -7.21, "RPBE": -4.97, "range": "2.52 eV, 38% of their mean size (0.79 eV without RPBE)", "signs": "agree"}, "in_rev-vdW-DF2": {"bonded": "Ti to 1 N and 4 Ti; Br to 1 Ti (×3); N to 1 Ti", "bonds_to_the_slab_Å": {"Ti1–N(s)": [2.0], "Ti1–Ti(s)": [2.77, 3.09, 3.09, 3.21], "Br2–Ti(s)": [2.67], "Br3–Ti(s)": [2.65], "Br4–Ti(s)": [2.68], "N5–Ti(s)": [1.83]}, "own_bonds_Å": {"Ti1–Br2": 2.56, "Ti1–Br3": 2.74, "Ti1–Br4": 2.56, "Ti1–N5": 1.76}, "bader_charge_e": -1.24, "bader_charges_e": {"Ti1": 1.73, "Br2": -0.6, "Br3": -0.65, "Br4": -0.6, "N5": -1.13}, "work_function_eV": {"clean": 3.17, "with_it": 4.74}, "d_band_centre_of_the_bonded_atoms_when_clean_eV": 0.79, "largest_move_of_a_slab_atom_Å": 0.39, "wavenumbers_cm-1": "50 65 76 99 102 116 119 133 155 215 259 287 316 625 773", "poses_and_their_eV_above_it_on_the_structures_mesh": [["Ti to 1 N and 4 Ti; Br to 1 Ti (×3); N to 1 Ti", 0.0], ["Ti to 1 Ti; Br to 1 Ti (×2); N to 1 Ti", 0.78]], "structure_Å": "Ti1 0.00 0.00 2.12; Br2 0.64 -2.43 2.62; Br3 2.64 0.53 2.62; Br4 -0.34 2.49 2.62; N5 -1.72 -0.35 2.04; Ti(s) -0.24 2.20 -0.03; Ti(s) -1.98 -0.40 0.23; Ti(s) 0.62 -2.12 -0.03; Ti(s) 2.35 0.47 -0.02; N(s) 0.19 0.04 0.13"}, "run_times": ["a search for a fragment's poses with the learned potential PET-MAD (101 atoms): 622 s on 16 vCPUs (Intel Xeon).", "relaxations with a learned potential, and not DFT (101 atoms): 19 s on one shared H100.", "rev-vdW-DF2 relaxation of a slab, 3 runs (96 to 101 atoms): 72 to 127 s each on 16 vCPUs (AMD EPYC, Intel Xeon).", "rev-vdW-DF2 single point on a slab, with a search for lower electronic states, 3 runs (96 to 101 atoms): 53 to 563 s each on 16 vCPUs (AMD EPYC, Intel Xeon).", "r²SCAN+rVV10 single point on a slab, with a search for lower electronic states, 2 runs (96 to 101 atoms): 139 to 141 s each on 16 vCPUs (AMD EPYC).", "optB88-vdW single point on a slab, with a search for lower electronic states, 2 runs (96 to 101 atoms): 53 to 161 s each on 16 vCPUs (AMD EPYC, Intel Xeon).", "RPBE single point on a slab, with a search for lower electronic states, 2 runs (96 to 101 atoms): 55 to 125 s each on 16 vCPUs (AMD EPYC, Intel Xeon).", "rev-vdW-DF2 force constants of an adsorbate by finite differences in the DFT code (101 atoms): 549 s on 16 vCPUs (Intel Xeon)."]}